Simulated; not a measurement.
{"formula": "ScTi2GaN", "space_group": "P4/mmm", "property": "Bader charges", "method": {"name": "r²SCAN, with Bader's analysis of the density", "program": "our DFT code", "known_error": "In our tests on over 100 crystals, our DFT code's and VASP's mean charges of an element differed by 0.01 e in the median, and by about 0.3 e at most, in perchlorates, where our DFT code's match a calculation with all the electrons."}, "notes": ["A Bader charge is not an oxidation state: in a salt it's usually smaller, and in an alloy it also counts how the atoms share the space.", "Our own script averages the atoms' charges, and gives any maximum of the density on a bond between two like atoms of a non-metal or metalloid to those atoms.", "Electrons between the atoms, as in an electride, count as an atom's unless the density has a maximum there."], "caution": "The crystal's structure or ground state is in some doubt; see the notes after the results.", "values": {"mean_charges_e": {"Sc": 1.47, "Ti": 1.19, "Ga": -1.8, "N": -2.06}, "mean_basin_volumes_Å3": {"Sc": 10.6, "Ti": 11.9, "Ga": 26.7, "N": 12.3}}, "structure": {"cell": {"a": 4.105, "c": 4.357}, "sites": [["Sc", "1a", 0, 0, 0], ["Ti", "2e", 0, 0.5, 0.5], ["Ga", "1c", 0.5, 0.5, 0], ["N", "1b", 0, 0, 0.5]], "relaxed_in": "r²SCAN", "starting_structure": "a calculated one from the Alexandria database"}, "ground_state": {"method": "r²SCAN", "program": "our DFT code", "energy_above_hull_meV_per_atom": 103, "magnetic_order": "ferrimagnetic", "kind_of_order_is_decided_in_this_method": false}, "notes_on_the_results": {"notes": ["The remaining notes are on the crystal's structure and ground state.", "The magnetic order is undecided, since the lowest states are too close to rank with confidence. DFT often gives a metal weak moments that the real one lacks, so this one's may not be real.", "In its magnetic order, a distortion strains the crystal by up to 0.5%, which is averaged out in the structure that is given."]}, "run_times": {"this_property": ["Our DFT code, r²SCAN single point with Bader charges (10 atoms, 576 k-points, spin-polarised): 45 s on 16 vCPUs (Intel Xeon)."]}}